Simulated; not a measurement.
{"series": "The ions of Co(OH)X, in the gas", "what_changes": "the ligand X", "about": "These values are gathered from the members' own records, and the series may have further members that aren't given here. A pair of members is compared in the methods that have both. The methods disagree on it if two put it in opposite orders, each by more than any stated margin, and it's otherwise too close to tell if one is within that margin. Signs are counted likewise. A percentage is null where the mean size is within the margin. Agreement between methods doesn't show that they're right.", "quantities": [{"quantity": "the vertical ionisation energy, in eV", "methods_and_checks": ["Single points in PySCF, in a triple-zeta basis with diffuse functions (quadruple zeta for CCSD(T)), on ωB97X-D3(BJ) structures, with a shared spin–orbit shift and, unless the value is vertical, zero-point energy. A member may never have been made. The check that follows covers only the members that are marked as within it. On 24 measured vertical ionisation energies of transition metals' compounds (d⁰ and d¹⁰ halides and oxides, metallocenes and two carbonyls), ωB97M-V is off by a mean of 0.22 eV (2.3%), which passes the limit of 5% that was set beforehand, as do its trends."], "members": [{"member": "Co(EtCp)(OH) (X = EtCp, ethylcyclopentadienyl)", "note": "In ωB97M-V, Co(EtCp)(OH)⁺ at the neutral's structure is a mixture of spins (⟨S²⟩ is 2.56, against 2.00 for a pure triplet), and no energy is corrected for that.", "ωB97M-V": 8.02, "PBE0-D3(BJ)": 7.89, "r²SCAN-D4": 7.6, "B2GP-PLYP-D3(BJ)": 8.14}, {"member": "CoF(OH) (X = F)", "note": "The lowest state of CoF(OH)⁺ at the neutral's structure differs from the neutral's by more than one electron's orbital, so a spectrum's first strong band may be another's. In B2GP-PLYP-D3(BJ), CoF(OH) slid away from the electronic state that it started in.", "ωB97M-V": 10.55, "PBE0-D3(BJ)": 10.23, "r²SCAN-D4": 9.9, "B2GP-PLYP-D3(BJ)": 10.8, "CCSD(T)": 10.5}, {"member": "CoCl(OH) (X = Cl)", "ωB97M-V": 10.35, "PBE0-D3(BJ)": 9.96, "r²SCAN-D4": 9.58, "B2GP-PLYP-D3(BJ)": 10.66, "CCSD(T)": 10.27}, {"member": "Co(OH)2 (X = OH, hydroxo)", "ωB97M-V": 9.87, "PBE0-D3(BJ)": 9.52, "r²SCAN-D4": 9.2, "B2GP-PLYP-D3(BJ)": 9.76, "CCSD(T)": 9.82}], "agreement": {"margin": 0.05, "all methods": {"on_each_member's_sign": {"agree": 4, "disagree": 0}, "on_each_pair's_order": {"agree": 6, "disagree": 0}}, "PBE0-D3(BJ) against ωB97M-V": {"on_each_member's_sign": {"agree": 4, "disagree": 0}, "on_each_pair's_order": {"agree": 6, "disagree": 0}, "mean_difference": -0.297, "mean_absolute_difference_as_percent_of_the_mean_size": 3.1, "mean_absolute_difference_in_changes_between_members_as_percent_of_their_mean_size": 10.0}, "r²SCAN-D4 against ωB97M-V": {"on_each_member's_sign": {"agree": 4, "disagree": 0}, "on_each_pair's_order": {"agree": 6, "disagree": 0}, "mean_difference": -0.627, "mean_absolute_difference_as_percent_of_the_mean_size": 6.5, "mean_absolute_difference_in_changes_between_members_as_percent_of_their_mean_size": 13.3}, "B2GP-PLYP-D3(BJ) against ωB97M-V": {"on_each_member's_sign": {"agree": 4, "disagree": 0}, "on_each_pair's_order": {"agree": 6, "disagree": 0}, "mean_difference": 0.143, "mean_absolute_difference_as_percent_of_the_mean_size": 2.0, "mean_absolute_difference_in_changes_between_members_as_percent_of_their_mean_size": 17.2}, "CCSD(T) against ωB97M-V": {"on_each_member's_sign": {"agree": 3, "disagree": 0}, "on_each_pair's_order": {"agree": 3, "disagree": 0}, "mean_difference": -0.06, "mean_absolute_difference_as_percent_of_the_mean_size": 0.6, "mean_absolute_difference_in_changes_between_members_as_percent_of_their_mean_size": 4.4}}}, {"quantity": "the adiabatic ionisation energy, in eV", "methods_and_checks": ["Single points in PySCF, in a triple-zeta basis with diffuse functions (quadruple zeta for CCSD(T)), on ωB97X-D3(BJ) structures, with a shared spin–orbit shift and, unless the value is vertical, zero-point energy. A member may never have been made. Each ion has the lowest form that any start reached. Other isomers weren't searched for, and may lie lower. The check that follows covers only the members that are marked as within it. On 23 measured adiabatic ionisation energies of transition metals' compounds (small oxides, carbonyls, Cp compounds and three monofluorides), ωB97M-V is off by a mean of 0.22 eV (2.9%), which passes the limit of 5% that was set beforehand, as do its trends."], "members": [{"member": "Co(EtCp)(OH) (X = EtCp, ethylcyclopentadienyl)", "note": "The triplet of Co(EtCp)(OH)⁺ lies too close to its singlet to be sure of its spin.", "ωB97M-V": 7.72, "PBE0-D3(BJ)": 7.62, "r²SCAN-D4": 6.92, "B2GP-PLYP-D3(BJ)": 6.72}, {"member": "CoF(OH) (X = F)", "note": "In B2GP-PLYP-D3(BJ), CoF(OH) slid away from the electronic state that it started in.", "ωB97M-V": 10.24, "PBE0-D3(BJ)": 9.92, "r²SCAN-D4": 9.61, "B2GP-PLYP-D3(BJ)": 10.16, "CCSD(T)": 10.04}, {"member": "CoCl(OH) (X = Cl)", "ωB97M-V": 10.17, "PBE0-D3(BJ)": 9.8, "r²SCAN-D4": 9.45, "B2GP-PLYP-D3(BJ)": 10.03, "CCSD(T)": 10.0}, {"member": "Co(OH)2 (X = OH, hydroxo)", "ωB97M-V": 9.49, "PBE0-D3(BJ)": 9.17, "r²SCAN-D4": 8.87, "B2GP-PLYP-D3(BJ)": 9.43, "CCSD(T)": 9.39}], "agreement": {"margin": 0.05, "all methods": {"on_each_member's_sign": {"agree": 4, "disagree": 0}, "on_each_pair's_order": {"agree": 5, "disagree": 0, "too_close_to_tell": 1}}, "PBE0-D3(BJ) against ωB97M-V": {"on_each_member's_sign": {"agree": 4, "disagree": 0}, "on_each_pair's_order": {"agree": 6, "disagree": 0}, "mean_difference": -0.277, "mean_absolute_difference_as_percent_of_the_mean_size": 3.0, "mean_absolute_difference_in_changes_between_members_as_percent_of_their_mean_size": 9.8}, "r²SCAN-D4 against ωB97M-V": {"on_each_member's_sign": {"agree": 4, "disagree": 0}, "on_each_pair's_order": {"agree": 6, "disagree": 0}, "mean_difference": -0.693, "mean_absolute_difference_as_percent_of_the_mean_size": 7.4, "mean_absolute_difference_in_changes_between_members_as_percent_of_their_mean_size": 7.6}, "B2GP-PLYP-D3(BJ) against ωB97M-V": {"on_each_member's_sign": {"agree": 4, "disagree": 0}, "on_each_pair's_order": {"agree": 6, "disagree": 0}, "mean_difference": -0.32, "mean_absolute_difference_as_percent_of_the_mean_size": 3.4, "mean_absolute_difference_in_changes_between_members_as_percent_of_their_mean_size": 35.0}, "CCSD(T) against ωB97M-V": {"on_each_member's_sign": {"agree": 3, "disagree": 0}, "on_each_pair's_order": {"agree": 2, "disagree": 0, "too_close_to_tell": 1}, "mean_difference": -0.157, "mean_absolute_difference_as_percent_of_the_mean_size": 1.6, "mean_absolute_difference_in_changes_between_members_as_percent_of_their_mean_size": 13.3}}}, {"quantity": "the adiabatic electron affinity, in eV", "methods_and_checks": ["Single points in PySCF, in a triple-zeta basis with diffuse functions (quadruple zeta for CCSD(T)), on ωB97X-D3(BJ) structures, with a shared spin–orbit shift and, unless the value is vertical, zero-point energy. A member may never have been made. Each ion has the lowest form that any start reached. Other isomers weren't searched for, and may lie lower. The check that follows covers only the members that are marked as within it. On 36 measured adiabatic electron affinities of transition metals' compounds (mostly oxides and carbonyls, with only two halides), ωB97M-V is off by a mean of 0.20 eV (9.8%), which passes the limit of 12% that was set beforehand, as do its trends."], "members": [{"member": "Co(EtCp)(OH) (X = EtCp, ethylcyclopentadienyl)", "ωB97M-V": 0.95, "PBE0-D3(BJ)": 0.89, "r²SCAN-D4": 1.07, "B2GP-PLYP-D3(BJ)": 1.4}, {"member": "CoF(OH) (X = F)", "note": "In B2GP-PLYP-D3(BJ), CoF(OH) slid away from the electronic state that it started in. In the reference determinant of CCSD(T), CoF(OH)⁻ is a mixture of spins (⟨S²⟩ is 2.36, against 2.00 for a pure triplet), which makes CCSD(T) and B2GP-PLYP-D3(BJ) less sure.", "ωB97M-V": 1.61, "PBE0-D3(BJ)": 1.58, "r²SCAN-D4": 1.7, "B2GP-PLYP-D3(BJ)": 1.42, "CCSD(T)": 1.67}, {"member": "CoCl(OH) (X = Cl)", "note": "In the reference determinant of CCSD(T), CoCl(OH)⁻ is a mixture of spins (⟨S²⟩ is 2.20, against 2.00 for a pure triplet), which makes CCSD(T) and B2GP-PLYP-D3(BJ) less sure.", "ωB97M-V": 1.87, "PBE0-D3(BJ)": 1.79, "r²SCAN-D4": 1.91, "B2GP-PLYP-D3(BJ)": 1.73, "CCSD(T)": 1.86}, {"member": "Co(OH)2 (X = OH, hydroxo)", "note": "In the reference determinant of CCSD(T), Co(OH)2⁻ is a mixture of spins (⟨S²⟩ is 2.36, against 2.00 for a pure triplet), which makes CCSD(T) and B2GP-PLYP-D3(BJ) less sure.", "ωB97M-V": 1.29, "PBE0-D3(BJ)": 1.25, "r²SCAN-D4": 1.37, "B2GP-PLYP-D3(BJ)": 1.06, "CCSD(T)": 1.31}], "agreement": {"margin": 0.05, "all methods": {"on_each_member's_sign": {"agree": 4, "disagree": 0}, "on_each_pair's_order": {"agree": 4, "disagree": 1, "too_close_to_tell": 1}}, "PBE0-D3(BJ) against ωB97M-V": {"on_each_member's_sign": {"agree": 4, "disagree": 0}, "on_each_pair's_order": {"agree": 6, "disagree": 0}, "mean_difference": -0.0525, "mean_absolute_difference_as_percent_of_the_mean_size": 3.7, "mean_absolute_difference_in_changes_between_members_as_percent_of_their_mean_size": 5.5}, "r²SCAN-D4 against ωB97M-V": {"on_each_member's_sign": {"agree": 4, "disagree": 0}, "on_each_pair's_order": {"agree": 6, "disagree": 0}, "mean_difference": 0.0825, "mean_absolute_difference_as_percent_of_the_mean_size": 5.8, "mean_absolute_difference_in_changes_between_members_as_percent_of_their_mean_size": 8.1}, "B2GP-PLYP-D3(BJ) against ωB97M-V": {"on_each_member's_sign": {"agree": 4, "disagree": 0}, "on_each_pair's_order": {"agree": 4, "disagree": 1, "too_close_to_tell": 1}, "mean_difference": -0.0275, "mean_absolute_difference_as_percent_of_the_mean_size": 17.7, "mean_absolute_difference_in_changes_between_members_as_percent_of_their_mean_size": 67.9}, "CCSD(T) against ωB97M-V": {"on_each_member's_sign": {"agree": 3, "disagree": 0}, "on_each_pair's_order": {"agree": 3, "disagree": 0}, "mean_difference": 0.0233, "mean_absolute_difference_as_percent_of_the_mean_size": 1.9, "mean_absolute_difference_in_changes_between_members_as_percent_of_their_mean_size": 12.1}}}, {"quantity": "the peak of the total cross section for ionisation by electrons, in Å²", "methods_and_checks": ["The binary-encounter-Bethe (BEB) model, on PySCF's Hartree–Fock orbitals with its threshold moved to DFT's ionisation energy, or on G₀W₀'s levels from ωB97X-D3(BJ). Both have core potentials beyond Ne. On 1 measured peak cross section of a transition metal's compound, BEB on Hartree–Fock's levels is off by 0.30 Å² (2.0%), but that is too few to judge."], "members": [{"member": "Co(EtCp)(OH) (X = EtCp, ethylcyclopentadienyl)", "BEB on Hartree–Fock's levels": 19.7, "BEB on G₀W₀'s levels": 22.6}, {"member": "CoF(OH) (X = F)", "note": "In B2GP-PLYP-D3(BJ), CoF(OH) slid away from the electronic state that it started in.", "BEB on Hartree–Fock's levels": 5.69, "BEB on G₀W₀'s levels": 6.78}, {"member": "CoCl(OH) (X = Cl)", "BEB on Hartree–Fock's levels": 7.65, "BEB on G₀W₀'s levels": 8.58}, {"member": "Co(OH)2 (X = OH, hydroxo)", "note": "Hartree–Fock settled in another electronic state than DFT's, so the sum on its levels is rougher than usual.", "BEB on Hartree–Fock's levels": 6.71, "BEB on G₀W₀'s levels": 7.87}], "agreement": {"BEB on G₀W₀'s levels against BEB on Hartree–Fock's levels": {"on_each_member's_sign": {"agree": 4, "disagree": 0}, "on_each_pair's_order": {"agree": 6, "disagree": 0}, "mean_difference": 1.52, "mean_absolute_difference_as_percent_of_the_mean_size": 15.3, "mean_absolute_difference_in_changes_between_members_as_percent_of_their_mean_size": 13.9}}}, {"quantity": "the mean static electronic polarisability, in Å³", "methods_and_checks": ["ωB97M-V without its VV10 term, in PySCF, with all electrons in x2c-TZVPPall and diffuse functions. The polarisability is the electronic part alone, from the dipole in small static fields. The check that follows covers only the members that are marked as within it. On 16 measured polarisabilities (of hydrides, halides, three metallocenes and OsO4), ωB97M-V is off by a mean of 0.31 Å³ (3.6%), which passes the limit of 6% that was set beforehand, as do its trends."], "members": [{"member": "Co(EtCp)(OH) (X = EtCp, ethylcyclopentadienyl)", "ωB97M-V": 15.8}, {"member": "CoF(OH) (X = F)", "note": "In B2GP-PLYP-D3(BJ), CoF(OH) slid away from the electronic state that it started in.", "ωB97M-V": 4.56}, {"member": "CoCl(OH) (X = Cl)", "ωB97M-V": 6.82}, {"member": "Co(OH)2 (X = OH, hydroxo)", "ωB97M-V": 5.4}]}]}